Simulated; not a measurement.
{"material": "amorphous Si₃₆Al₃₅Hf₂₉ oxynitride with 20% N", "nominal_atomic_percent": {"Al": 13.16, "Hf": 10.91, "N": 12.48, "O": 49.91, "Si": 13.54}, "how_its_cells_were_made": "The learned potential PET-MAD-S 1.6 cooled 6 melts of about 101 atoms (starting temperature 4000 to 4400 K) at 88 to 98 K/ps, with its pressure corrected to DFT's, to 45% of their starting temperature, and then to 300 K in a few ps. VASP, in r²SCAN+rVV10 without spin, then relaxed each glass's atoms and volume at 0 K. Springs kept the hot anions from pairing. So fast a quench leaves more disorder than a real glass has, and the composition may really crystallise or unmix.", "cell": "Number 5 of 6. One cell's values scatter about the glass's.", "atoms_in_the_cell": {"Al": 14, "Hf": 11, "N": 12, "O": 51, "Si": 13}, "structure": {"method": "A learned potential's quench, last relaxed in r²SCAN+rVV10 by our DFT code.", "cubic_cell_side_angstrom": 10.861, "positions_angstrom": {"Al": [[8.72, 8.12, 5.21], [3.19, 9.31, 3.86], [9.33, 9.7, 9.12], [5.99, 10.31, 2.77], [4.17, 4.26, 8.82], [9.05, 2.13, 5.96], [8.49, 3.76, 0.28], [1.12, 1.08, 4.62], [7.21, 4.18, 2.5], [10.09, 3.29, 3.13], [4.82, 8.24, 1.99], [5.54, 8.09, 5.14], [2.24, 0.95, 7.38], [7.54, 3.37, 8.13]], "Hf": [[2.62, 8.61, 7.02], [3.04, 7.05, 9.85], [7.75, 6.69, 7.53], [6.14, 6.3, 0.15], [4.23, 5.59, 3.16], [10.24, 1.95, 9.05], [10.15, 4.82, 6.38], [2.08, 3.45, 2.26], [9.35, 7.24, 10.44], [2.74, 0.4, 1.45], [5.23, 2.06, 6.98]], "N": [[9.55, 8.01, 8.42], [3.18, 3.86, 4.16], [2.03, 2.11, 0.73], [3.97, 0.53, 7.69], [8.59, 2.82, 1.97], [9.76, 0.18, 7.99], [0.97, 6.26, 10.71], [3.94, 4.12, 6.78], [0.66, 3.49, 9.71], [5.63, 3.96, 3.27], [0.32, 4.5, 2.31], [10.83, 5.72, 8.14]], "O": [[10.1, 9.22, 10.76], [7.03, 0.78, 3.04], [3.44, 7.71, 3.08], [1.19, 4.54, 5.85], [4.73, 5.67, 9.76], [0.66, 2.21, 3.4], [7.87, 7.34, 1.03], [9.35, 3.42, 4.77], [7.08, 8.1, 6.04], [5.89, 6.01, 7.38], [10.35, 0.93, 5.47], [4.37, 7.74, 0.32], [9.96, 2.93, 7.25], [9.34, 0.04, 2.05], [1.03, 10.28, 1.46], [4.88, 6.38, 5.07], [3.37, 10.73, 10.53], [6.17, 9.57, 1.15], [3.81, 8.91, 8.74], [8.21, 4.76, 7.35], [5.72, 10.78, 9.55], [1.44, 1.29, 8.88], [3.15, 4.99, 1.64], [2.04, 10.6, 4.01], [4.19, 10.07, 2.53], [1.28, 10.43, 6.72], [3.96, 8.98, 5.46], [2.54, 5.24, 8.99], [9.21, 6.58, 5.94], [7.58, 6.54, 9.56], [7.4, 0.86, 0.44], [8.47, 2.97, 9.58], [1.49, 8.01, 8.77], [0.91, 7.75, 6.44], [10.21, 0.89, 10.72], [5.82, 3.37, 8.45], [10.19, 7.01, 1.75], [8.6, 8.1, 3.52], [9.55, 5.17, 0.2], [7.78, 9.42, 9.87], [3.46, 2.8, 9.4], [3.77, 1.86, 2.67], [4.98, 1.88, 5.06], [6.93, 4.52, 0.7], [9.71, 9.37, 5.77], [5.93, 8.78, 3.6], [3.46, 6.82, 7.18], [5.65, 6.58, 2.12], [8.28, 5.49, 2.96], [7.4, 2.1, 6.78], [2.1, 2.07, 5.96]], "Si": [[6.77, 10.34, 10.69], [2.0, 2.47, 9.98], [4.18, 10.48, 9.15], [8.14, 1.14, 1.89], [2.56, 3.72, 5.73], [10.43, 10.52, 0.88], [0.94, 5.09, 9.38], [4.54, 5.77, 6.57], [4.55, 2.79, 3.77], [8.65, 6.96, 2.44], [0.06, 5.63, 1.15], [10.44, 10.52, 6.57], [0.19, 7.39, 7.87]]}}, "density": {"method": "The volume that VASP's r²SCAN+rVV10 gave after the learned potential's quench.", "known_error": "It was 4% from the measured density (root mean square) in 45 oxide glasses and dense films.", "g_per_cm3": 4.78}, "thermal_conductivity": {"method": "Calculated by the harmonic theory of Allen and Feldman, in r²SCAN+rVV10 without spin, by our plane-wave PAW DFT code. That relaxed the cell's atoms again at its volume, to 0.003 eV/Å, and found its force constants by perturbation theory, at 500 eV and Γ. They were interpolated to 4×4×4 wavevectors, with the long-ranged forces of the Born charges. A mode's diffusivity sums its couplings to the others by the heat flux, and we gave that sum's delta function a Gaussian's standard deviation of 1.4 meV, which is four spacings of the lower half of the modes. The modes have Bose–Einstein statistics, and the structure is frozen at every temperature. Anharmonicity, the long free paths of sound waves, any electrons' heat and a film's interfaces are left out.", "known_error": "It usually reads low, and it failed its check on films. For about 55 bulk oxide glasses at room temperature, it gave a median 0.8 of the measured value, and 0.65 to 1.1 for eight in ten. About a quarter of those were measured as diffusivities, which we multiplied by our own heat capacities. For 19 oxide and nitride films the median was 0.8 too, but that range was 0.5 to 1.6, and it predicted the changes between one laboratory's films no better than assuming none. In–Zn and In–Ga–Zn oxides read 0.45 to 0.75, and no oxide of Hf or Zr could be checked. Other temperatures are nearly unchecked, and the cold values can be much lower still, as Si₃N₄'s was at 100 K.", "at_300_k_w_per_m_k": 0.762, "along_x_y_and_z_at_300_k_w_per_m_k": [0.837, 0.697, 0.754], "by_temperature_w_per_m_k": {"100 K": 0.343, "150 K": 0.494, "200 K": 0.609, "250 K": 0.696, "300 K": 0.762, "400 K": 0.851, "500 K": 0.905, "600 K": 0.938}}, "dielectric_response": {"method": "Perturbation theory in r²SCAN+rVV10 by our DFT code, on a shifted 2×2×2 mesh, with the ions' part from the harmonic modes at Γ. One soft mode can dominate that part in a cell.", "known_error": "These weren't themselves checked against measurements. In 356 oxide cells both constants were a median 2% above those of a method in VASP, whose static constant erred by about 25% against measured oxides. That one was 1.6 to 1.8 times too high for five of nine films with much La or Zr, and only 0.4 to 0.6 of the four highest measured constants, those of Nb₂O₅, SrTa₂O₆, LaLuO₃ and a bismuth borate.", "electronic_dielectric_constant": 3.28, "static_dielectric_constant": 10.5, "mean_born_charges_e": {"Al": 2.82, "Hf": 4.5, "N": -2.35, "O": -2.02, "Si": 3.24}}, "run_times": ["r²SCAN+rVV10 relaxation, perturbation theory with a field and Allen–Feldman sums in our DFT code (101 atoms): 603 s on 16 vCPUs (AMD EPYC)."]}